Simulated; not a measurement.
{"formula": "NaCuF4", "space_group": "P2_1/c", "property": "relaxed structure and formation energy", "method": {"name": "r²SCAN", "program": "dft", "known_error": "On oxides and halides in our tests, it missed measured formation enthalpies by 0.07 eV per atom and volumes by 1% on average. Its competing phases and elements may have used any of our builds. Put on one zero, their energies agreed within 0.13 meV per atom in nine of ten, but about one magnetic run in fifty ended in another state."}, "notes": ["The hull is built from a list of measured and predicted phases of these elements, in the same method. Most of those were relaxed by a learned potential and then loosely by DFT, which in a few left the potential's cell as it was.", "In our tests the cohesive energies of 22 transition metals missed by 0.4 eV per atom on average, and a compound carries its elements' errors in proportion.", "A label such as F1 counts that element's sites, in the structure's order.", "The formation energy is relative to bcc Na, fcc Cu and F₂ molecules.", "In our tests on oxides and fluorides of Cu or Ag that is beyond divalent, the gap in r²SCAN was typically 45 to 65% narrower than HSE06's, which may itself be too wide."], "values": {"formation_energy_eV_per_atom": -2.115, "energy_above_hull_meV_per_atom": 38, "cohesive_energy_eV_per_atom": 3.53, "band_gap_eV": 1.51, "gap_is_direct": false, "least_direct_gap_eV": 1.6, "density_g_per_cm3": 3.69, "volume_Å3_per_atom": 12.2, "magnetic_order": "none", "dimensions_of_bonding": 3, "is_polar": false, "nearest_neighbours_Å": {"Cu–F": 1.75, "Na–F": 2.22}, "neighbours": {"Na": "8 F at 2.22 to 2.70 Å", "Cu": "6 F (2 at 1.75, 2 at 1.77 and 2 at 2.45 Å) [CuF₄ square]", "F1": "1 Cu at 1.75 Å and 2 Na at 2.22 and 2.31 Å", "F2": "2 Cu at 1.77 and 2.45 Å and 2 Na at 2.58 and 2.70 Å"}, "shortest_distances_of_other_pairs_Å": {"Na–Cu": 3.33, "Na–Na": 3.85, "Cu–Cu": 3.85}, "lowest_mixture_of_other_formulas": [{"formula": "Na3CuF6", "space_group": "P2_1/c", "share_of_atoms": 0.556, "formation_energy_eV_per_atom": -2.532, "structure_is_from": "the Materials Project"}, {"formula": "CuF3", "space_group": "R-3c", "share_of_atoms": 0.444, "formation_energy_eV_per_atom": -1.662, "structure_is_from": "our own calculations"}], "energy_above_that_mixture_meV_per_atom": 31}, "structure": {"cell": {"a": 5.12, "b": 5.195, "c": 5.674, "beta": 104.1}, "sites": [["Na", "2a", 0, 0, 0], ["Cu", "2d", 0.5, 0, 0.5], ["F", "4e", 0.1909, 0.1547, 0.3843], ["F", "4e", 0.3639, 0.7254, 0.3293]], "relaxed_in": "r²SCAN", "before_relaxation": {"source": "a calculated one from the Alexandria database", "space_group": "P2_1/c", "cell": {"a": 5.243, "b": 5.284, "c": 5.824, "beta": 105.02}, "sites": [["Na", "2a", 0, 0, 0], ["Cu", "2d", 0.5, 0, 0.5], ["F", "4e", 0.1905, 0.1553, 0.3837], ["F", "4e", 0.3636, 0.7289, 0.3233]]}}, "notes_on_the_results": {"notes": ["DFT reaches this structure both by itself and after a learned potential has taken the relaxation's first steps. No distortion of lower symmetry was looked for, except any that an order of spins or orbitals brings, so the crystal may be unstable against one.", "Through its 8 F, Na shares edges with 4 Na and 4 Cu, and corners with 4 Cu. Through its 6 F, Cu shares edges with 4 Na, and corners with 4 Na and 4 Cu (Cu–F–Cu 131°).", "The crystal lies 38 meV per atom above another structure of this formula, one from our own calculations in space group Cmc2_1. That structure has a formation energy of −2.153 eV per atom and 12.3 Å³ per atom, and is listed with 12 atoms in its primitive cell. On its own mesh of k-points, that structure's gap is 1.6 eV in r²SCAN (a full calculation may find another magnetic order, and a gap that differs by about 1 eV).", "No moments survive from a start with parallel spins.", "The band gap is indirect, from Γ to a point near k = (0.3, 0, 0.4). The least direct gap lies at Γ. Here k is in the reciprocal axes of the conventional cell."]}, "run_times": {"relaxation_and_ground_state": ["The learned potential PET-MAD, first guess at the structure, which DFT may not use (12 atoms): 12 s on 4 vCPUs (AMD EPYC).", "r²SCAN single point, 3 runs (12 atoms): from 8 s (60 k-points, spin-polarised) to 21 s (280 k-points) on 4 vCPUs (AMD EPYC), summing to 37 s.", "r²SCAN relaxation, 3 runs (12 atoms): from 6 s (36 k-points, 5 steps) to 16 s (72 k-points, 7 steps) on 4 vCPUs (AMD EPYC), summing to 32 s.", "r²SCAN single point with band energies (12 atoms, 60 k-points, bands at 153 k-points): 9 s on 16 vCPUs (Intel Xeon).", "r²SCAN single point with band energies (12 atoms, 60 k-points, bands at 25 k-points): 14 s on 4 vCPUs (AMD EPYC).", "Together these used 8.7 vCPU-minutes."]}}